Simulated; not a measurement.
{"formula": "YCo2SiP", "space_group": "I4mm", "property": "optical response and colour of a metal", "method": {"name": "r²SCAN", "program": "dft", "known_error": "In our tests on 21 metals, its reflectance near 633 nm missed the measured one by 4 percentage points in the median, but by 19 to 28 in copper, TiN and AuAl₂, and in an earlier test by 38 in VN."}, "notes": ["The spectrum is that of independent particles, without local fields or spin–orbit coupling. The free electrons' damping isn't calculated, but taken as 0.1 eV. The transitions between bands are smeared by 0.1 eV, and their lifetimes, which would smooth peaks and dips, are left out.", "A reflectance is a flat surface's at normal incidence, and the colour is that of its mirror reflection in daylight. They and ε are means over polarisations. The film is free-standing and has that mean ε, and the sunlight is AM1.5G. The sphere is far smaller than the wavelength, and a value for a range is a mean over photon energy.", "These are the figures of the magnetic order that is given, and can change much with that order. The plasma energy and colour can be far off if the moments are false.", "The lowest plasmon is taken as the first energy at which ε₁ rises through zero with an ε₂ under 2, or under 5 if that zero is sharp. The strongest peak of energy loss can lie far higher. Over 8 eV ε₁ often grazes zero, so the plasmon can be many eV wide, and another zero could have counted. Its energy hasn't been tested against measurement.", "The remaining notes are on the crystal's structure and ground state.", "r²SCAN puts the magnetic metals Cr, Fe and Co too low in energy beside many of their compounds, so one that has been made can seem unstable, most of all where that element is among its competing phases.", "r²SCAN can give a metal moments that are too large, or that the real one lacks, and can choose the wrong order."], "values": {"unscreened_plasma_energy_of_free_electrons_eV": 4.48, "least_unscreened_plasma_energy_over_polarisations_eV": 3.89, "polarisation_of_plasmon_and_onset": "along c", "lowest_plasmon_eV": 18.56, "interband_onset_eV": null, "reflectance_percent": {"450 nm": 38, "550 nm": 38, "633 nm": 38, "650 nm": 40}, "permittivity_at_633_nm": {"ε1": 2.6, "ε2": 11}, "interband_ε2": {"0.5 eV": 36, "0.75 eV": 35, "1 eV": 22, "1.25 eV": 14, "1.5 eV": 14, "2 eV": 11, "3 eV": 10, "5 eV": 8.2}, "colour_CIELAB": {"L*": 68, "a*": 2, "b*": 0, "C*": 2}, "sunlight_absorbed_by_an_opaque_piece_percent": 49, "daylight_through_a_10_nm_film_percent": 39, "width_of_hyperbolic_range_eV": 0.0, "absorption_of_a_small_sphere_in_water_um2_per_um3": {"400 to 700 nm": 17, "700 to 1350 nm": 8.8}, "mean_interband_ε2_from_800_to_2500_nm": 23}, "structure": {"cell": {"a": 3.881, "c": 9.376}, "sites": [["Y", "2a", 0, 0, 0], ["Co", "4b", 0, 0.5, 0.2459], ["Si", "2a", 0, 0, 0.3689], ["P", "2a", 0, 0, 0.6295]], "relaxed_in": "r²SCAN", "starting_structure": "a calculated one from the Open Quantum Materials Database"}, "ground_state": {"method": "r²SCAN", "program": "dft", "energy_above_hull_meV_per_atom": 16, "magnetic_order": "ferromagnetic"}, "notes_on_the_results": {"notes": ["The free electrons' plasma energy is 4.48 eV (3.9 across c and 5.5 along c). The plasmon is given for light polarised along c, where the crystal conducts best. That polarisation's ε₁ first rises through zero at 1.90 eV, but with an ε₂ of 5.0 that is too damped to count as a plasmon. The lowest zero that is sharp, or has little loss, is the plasmon at 18.56 eV.", "Up to 8 eV, the mean ε₂ of the transitions between bands has a local peak of 36 at 0.6 eV. For light polarised along c, the ε₂ of the transitions between bands is already over 1 at 0.3 eV, the lowest energy that is looked at, so no onset is given. A clear window, in which it stays under 1 just above the plasmon, is looked for only where the plasmon lies under 5 eV.", "At 633 nm, by axis, ε is 3.2 + 14i across c and 1.3 + 5.0i along c. Depending on the polarisation, it reflects 44% across c and 26% along c, a contrast of 18 points.", "Between 0.5 and 5 eV, a small sphere of it in water absorbs with its most prominent peak at 1.82 eV, where its cross-section for each volume is 19 μm² per μm³ and ε is −1.8 + 5.4i for the polarisation that absorbs most. By 5 eV that cross-section has risen further, to 45. The sphere's plasmon needs ε₁ near −3.5 and a small ε₂.", "From 1.32 eV to 1.90 eV, ε₁ is negative for one polarisation and positive for another, and that is the widest of several such stretches. But to count as hyperbolic it has to be larger in size than ε₂ in both, and no such range is 0.05 eV wide. Within that stretch it comes nearest at 1.48 eV, where ε is 4.4 + 17i across c and −8.0 + 9.0i along c."]}, "run_times": {"this_property": ["r²SCAN single point with independent-particle optics (5 atoms, 1,728 k-points, 67 bands, k·p interpolation between the k-points, spin-polarised): 2.6 min on 4 vCPUs (AMD EPYC)."]}}